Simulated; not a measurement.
{"formula": "TaFeNiPt", "space_group": "Pmmm", "property": "altermagnetism and spin splitting", "method": {"name": "r²SCAN", "program": "dft", "known_error": "Its classing of a given order agreed with a second analysis for all 137 antiferromagnets in our tests, so it is as sure as the calculated order and structure."}, "notes": ["The values leave out spin–orbit coupling.", "The remaining notes are on the crystal's structure and ground state.", "r²SCAN puts the magnetic metals Cr, Fe and Co too low in energy beside many of their compounds, so one that has been made can seem unstable, most of all where that element is among its competing phases.", "r²SCAN can give a metal moments that are too large, or that the real one lacks, and can choose the wrong order."], "structure": {"cell": {"a": 3.637, "b": 3.826, "c": 3.898}, "sites": [["Ta", "1a", 0, 0, 0], ["Fe", "1f", 0.5, 0.5, 0], ["Ni", "1d", 0.5, 0, 0.5], ["Pt", "1g", 0, 0.5, 0.5]], "relaxed_in": "r²SCAN", "starting_structure": "a calculated one from the Alexandria database"}, "values": {"is_altermagnet": false, "largest_spin_moment_within_a_sphere_μB": 2.41}, "ground_state": {"method": "r²SCAN", "program": "dft", "energy_above_hull_meV_per_atom": 96, "magnetic_order": "antiferromagnetic"}, "notes_on_the_results": {"notes": ["In the calculated order, spins are parallel out to 3.83 Å, and opposed in all of the Fe–Fe pairs at 3.90 Å and in none at 5.28 Å. The real crystal's pattern can be another.", "It isn't an altermagnet, since a translation takes one spin's atoms to the other's, which makes the two spins' bands the same at every k-point. None of the orders that were searched is one."]}}